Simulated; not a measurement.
{"formula": "Y3InC", "space_group": "Pm-3m", "property": "relaxed structure and formation energy", "method": {"name": "r²SCAN", "program": "dft", "known_error": "On alloys and other crystals with few anions or none in our tests, it missed measured formation enthalpies by 0.05 eV per atom and volumes by 1.5% on average."}, "notes": ["A learned potential took the relaxation's first steps, and DFT finished it. No distortion of lower symmetry was looked for, except any that an order of spins or orbitals brings, so the crystal may be unstable against one.", "The hull is built from a list of measured and predicted phases of these elements, in the same method. Most of those were relaxed by a learned potential and then loosely by DFT, which in a few left the potential's cell as it was.", "In our tests the cohesive energies of 22 transition metals missed by 0.4 eV per atom on average, and a compound carries its elements' errors in proportion.", "Our list of phases has no other structure of this formula, so none was compared."], "caution": "Some of these results are doubtful; see the notes after them.", "structure": {"cell": {"a": 4.919}, "sites": [["Y", "3c", 0, 0.5, 0.5], ["In", "1a", 0, 0, 0], ["C", "1b", 0.5, 0.5, 0.5]], "relaxed_in": "r²SCAN", "before_relaxation": {"source": "a calculated one from the Materials Project", "space_group": "Pm-3m", "cell": {"a": 4.918}, "sites": [["Y", "3c", 0, 0.5, 0.5], ["In", "1a", 0, 0, 0], ["C", "1b", 0.5, 0.5, 0.5]]}}, "values": {"formation_energy_eV_per_atom": -0.691, "energy_above_hull_meV_per_atom": 0, "cohesive_energy_eV_per_atom": 5.17, "band_gap_eV": 0.0, "states_at_fermi_level_per_eV_per_atom": 0.07, "unenhanced_sommerfeld_coefficient_mJ_per_K2_per_mol_of_atoms": 0.16, "density_g_per_cm3": 5.49, "volume_Å3_per_atom": 23.8, "magnetic_order": "none", "dimensions_of_bonding": 3, "is_polar": false, "nearest_neighbours_Å": {"Y–C": 2.46, "Y–In": 3.48}, "neighbours": {"Y": "2 C at 2.46 Å (180° apart), 8 Y at 3.48 Å and 4 In at 3.48 Å", "In": "12 Y at 3.48 Å [cuboctahedron]", "C": "6 Y at 2.46 Å [CY₆ octahedron]"}, "lowest_mixture_of_other_formulas": [{"formula": "Y9In3C2", "space_group": "P-3m1", "share_of_atoms": 0.81, "formation_energy_eV_per_atom": -0.598, "structure_is_from": "Alexandria"}, {"formula": "Y3C4", "space_group": "P4/mnc", "share_of_atoms": 0.147, "formation_energy_eV_per_atom": -0.475, "structure_is_from": "the Materials Project"}, {"formula": "Y3In5", "space_group": "Pnma", "share_of_atoms": 0.042, "formation_energy_eV_per_atom": -0.621, "structure_is_from": "the Materials Project"}], "energy_above_that_mixture_meV_per_atom": -110}, "notes_on_the_results": {"notes": ["The states at the Fermi level are averaged over about 0.1 eV. Its bands overlap so little that this average may be what gives it most of them, so they and the Sommerfeld coefficient are only rough.", "The formation energy is relative to hcp Y (ferromagnetic in r²SCAN, unlike the real metal; the moments lower it by about 40 meV per atom), tetragonal In and graphite.", "The relaxed crystal is itself among the listed phases, one from the Materials Project, and the Materials Project or the COD lists a sample in its space group.", "No lower state came from starting with parallel spins.", "It has no gap, as the valence and conduction bands overlap, by at least 0.18 eV.", "Its bands, in r²SCAN, touch or overlap only slightly, and that functional can close a real gap."]}, "run_times": {"relaxation_and_ground_state": ["r²SCAN single point, 5 runs (5 atoms): from 1 s (256 k-points, light settings) to 5 s (256 k-points, spin-polarised, light settings) on 4 vCPUs (AMD EPYC), summing to 14 s.", "r²SCAN relaxation (5 atoms, 500 k-points, 4 steps): 5 s on 4 vCPUs (AMD EPYC).", "r²SCAN single point with band energies, 3 runs (5 atoms, 500 k-points): from 2 s (bands at 9 k-points) to 5 s (bands at 232 k-points) on 4 vCPUs (AMD EPYC), summing to 11 s.", "Together these used 2.0 vCPU-minutes."]}}